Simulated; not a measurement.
{"formula": "C8H9BCuF6N4", "space_group": "P4/nbm", "property": "relaxed structure and formation energy", "method": {"name": "r²SCAN+rVV10", "program": "dft", "known_error": "On molecular and organic crystals with hydrogen in our tests, none with a Hubbard U, it put 14 formation energies 0.1 eV per atom below their measured enthalpies, and made volumes 5% too small, on average. Its competing phases and elements may have used one too. Put on one zero, their energies agreed within 0.13 meV per atom in nine of ten, but about one magnetic run in fifty ended in another state."}, "notes": ["The hull is built from a list of measured and predicted phases of these elements, in the same method. Most of those were relaxed by a learned potential and then loosely by DFT, which in a few left the potential's cell as it was.", "In our tests the cohesive energies of 22 transition metals missed by 0.4 eV per atom on average, and a compound carries its elements' errors in proportion.", "The formation energy leaves out zero-point energy, which matters with so much hydrogen.", "An organic compound can lie far above the hull and still keep, since its bonds change only over high barriers.", "The groups are judged by their atoms' distances, and leave out bonds to metals.", "A label such as H1 counts that element's sites, in the structure's order.", "Our list of phases has no other structure of this formula, so none was compared.", "Without a U, the gap in r²SCAN+rVV10 of a compound with moments on an open d shell can be several times too narrow.", "r²SCAN+rVV10 can choose the wrong magnetic order, or give one to a crystal that really has none."], "structure": {"origin_choice": 2, "cell": {"a": 9.549, "c": 6.597}, "sites": [["Cu", "2a", 0.25, 0.25, 0], ["B", "2d", 0.75, 0.25, 0.5], ["C", "16n", 0.0087, 0.0938, 0.1512], ["N", "8i", 0.1013, 0.1013, 0], ["H", "2b", 0.25, 0.25, 0.5], ["H", "16n", 0.0167, 0.1698, 0.2723], ["F", "4g", 0.25, 0.25, 0.3298], ["F", "8m", 0.1646, 0.8354, 0.3781]], "relaxed_in": "r²SCAN+rVV10", "before_relaxation": {"source": "a measured one from the Crystallography Open Database", "space_group": "P4/nbm", "origin_choice": 2, "cell": {"a": 9.687, "c": 6.6}, "sites": [["Cu", "2a", 0.25, 0.25, 0], ["B", "2d", 0.75, 0.25, 0.5], ["C", "16n", 0.0075, 0.094, 0.1477], ["N", "8i", 0.101, 0.101, 0], ["H", "2b", 0.25, 0.25, 0.5], ["H", "16n", 0.0102, 0.1594, 0.2548], ["F", "4g", 0.25, 0.25, 0.3327], ["F", "8m", 0.1657, 0.8343, 0.3903]]}}, "values": {"formation_energy_eV_per_atom": -0.76, "energy_above_hull_meV_per_atom": 228, "cohesive_energy_eV_per_atom": 4.82, "band_gap_eV": 1.46, "gap_is_direct": true, "least_direct_gap_eV": 1.46, "density_g_per_cm3": 1.93, "volume_Å3_per_atom": 10.37, "magnetic_order": "antiferromagnetic", "kind_of_order_is_decided_in_this_method": true, "net_moment_μB_per_formula_unit": 0.0, "covalent_groups_of_non_metals_per_formula_unit": {"BF4": 1, "C4H4N2": 2, "FH": 1}, "dimensions_of_bonding": 3, "is_polar": false, "nearest_neighbours_Å": {"C–H": 1.08, "H–F": 1.12, "C–N": 1.34, "B–F": 1.41, "Cu–N": 2.01}, "neighbours": {"Cu": "4 N at 2.01 Å and 2 F at 2.18 Å [CuN₄F₂ octahedron]", "B": "4 F at 1.41 Å", "C": "1 H at 1.08 Å, 1 N at 1.34 Å and 1 C at 1.38 Å (N–C–C 120°)", "N": "2 C at 1.34 Å (119° apart) and 1 Cu at 2.01 Å", "H1": "2 F at 1.12 Å (180° apart)", "H2": "1 C at 1.08 Å", "F1": "1 H at 1.12 Å and 1 Cu at 2.18 Å", "F2": "1 B at 1.41 Å"}, "lowest_mixture_of_other_formulas": [{"formula": "NH4BF4", "space_group": "Pnma", "share_of_atoms": 0.345, "formation_energy_eV_per_atom": -1.911, "structure_is_from": "the Materials Project"}, {"formula": "NH4HF2", "space_group": "Pmna", "share_of_atoms": 0.276, "formation_energy_eV_per_atom": -1.183, "structure_is_from": "the Materials Project"}, {"formula": "C", "share_of_atoms": 0.276}, {"formula": "N2", "space_group": "P4_2/mnm", "share_of_atoms": 0.069, "formation_energy_eV_per_atom": -0.047, "structure_is_from": "the Materials Project"}, {"formula": "Cu", "share_of_atoms": 0.035}], "energy_above_that_mixture_meV_per_atom": 228}, "measured": ["Measured at 200 K: a = 9.687 Å and c = 6.600 Å (Brown et al., Inorganic Chemistry, 2007; COD 4333233). The relaxed volume is 2.9% smaller. In the measured cell, the relaxed fractional coordinates put every atom but H within 0.09 Å of its measured place, and every H within 0.17 Å. A measured place of H is often rough, above all where it was found with X-rays, which hardly see H and put it too near the atom that it is bonded to. One B atom's 4 nearest F in the measured crystal lie at a mean of 1.36 Å, and in the relaxed one the same atoms lie at a mean of 1.41 Å. Either the calculation or the measurement may be at fault, since published coordinates are often much less sure than the cell."], "notes_on_the_results": {"notes": ["DFT reaches this structure both by itself and after a learned potential has taken the relaxation's first steps. No distortion of lower symmetry was looked for, except any that an order of spins or orbitals brings, so the crystal may be unstable against one.", "The formation energy is relative to fcc Cu, α-rhombohedral B, graphite, N₂ molecules, H₂ molecules and F₂ molecules.", "The band gap is direct, at A. The conduction bands are as low at M, to within 0.01 eV."]}, "run_times": {"relaxation_and_ground_state": ["The learned potential PET-MAD, first guess at the structure, which DFT may not use (58 atoms): 26 s on 4 vCPUs (AMD EPYC).", "r²SCAN+rVV10 single point, 8 runs (spin-polarised): from 12 s (58 atoms, 16 k-points, light settings) to 26 s (116 atoms, 8 k-points, light settings) on 16 vCPUs (AMD EPYC), summing to 2.5 min.", "r²SCAN+rVV10 single point (58 atoms, 16 k-points, light settings): 25 s on 4 vCPUs (AMD EPYC).", "r²SCAN+rVV10 relaxation, 4 runs (58 atoms, spin-polarised): from 24 s (8 k-points, 7 steps) to 52 s (72 k-points, 2 steps) on 16 vCPUs (AMD EPYC), summing to 2.5 min.", "r²SCAN+rVV10 single point with band energies, 2 runs (58 atoms, 72 k-points, spin-polarised): 56 s (bands at 21 k-points) and 83 s (bands at 38 k-points) on 16 vCPUs (AMD EPYC).", "Together these used 2.0 vCPU-hours."]}}